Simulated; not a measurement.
{"formula": "Ag2PdO2", "space_group": "C2/m", "property": "elastic stiffness", "method": {"name": "r²SCAN, from the stresses under strains of about 1% with the atoms relaxed, at 0 K", "program": "dft", "known_error": "In our tests of r²SCAN on semiconductors and insulators without moments, the bulk modulus was typically 6% from the measured one (167 crystals), and the shear modulus 4%, mostly too high (57)."}, "notes": ["The constants are the independent ones, in Voigt's notation, with x along a and y in the plane of a and b.", "The first three moduli are a polycrystal's, as Hill's means of Reuss's and Voigt's bounds, and they give the sound speeds and the Debye temperature. The hydrostatic bulk modulus is a single crystal's, in the limit of zero pressure. The minimum conductivity is Cahill's estimate of what vibrations alone would carry in the same solid fully disordered, at high temperature, and isn't the crystal's.", "An elastically stable crystal can still have unstable vibrations.", "The remaining notes are on the crystal's structure and ground state.", "r²SCAN puts Cu's and Ag's filled d levels too high, so such a compound's gap is typically 0.8 to 1.5 eV too narrow, and can close."], "caution": "Some of these results are doubtful; see the notes after them.", "values": {"bulk_modulus_GPa": 102, "shear_modulus_GPa": 22.0, "young_modulus_GPa": 61.7, "poisson_ratio": 0.4, "elastically_stable": true, "elastic_constants_GPa": {"C11": 147, "C12": 50.9, "C13": 91.0, "C22": 222, "C23": 95.6, "C33": 156, "C44": 20.0, "C55": 28.1, "C66": 6.4, "C15": -33.9, "C25": 4.4, "C35": -7.7, "C46": 4.2}, "density_g_per_cm3": 8.68, "hydrostatic_bulk_modulus_GPa": 93.4, "bulk_modulus_bounds_GPa": [93.4, 111], "shear_modulus_bounds_GPa": [14.0, 30.1], "universal_anisotropy_index": 5.9, "bulk_over_shear_modulus": 4.64, "young_moduli_along_x_y_z_GPa": [62.6, 160, 76.2], "linear_compressibilities_along_x_y_z_per_TPa": [7.32, 2.09, 1.29], "longitudinal_sound_speed_km_per_s": 3.89, "transverse_sound_speed_km_per_s": 1.59, "mean_sound_speed_km_per_s": 1.8, "debye_temperature_K": 225, "minimum_lattice_thermal_conductivity_W_per_m_K": 0.69}, "structure": {"cell": {"a": 10.014, "b": 2.996, "c": 5.104, "beta": 117.82}, "sites": [["Ag", "4i", 0.1785, 0, 0.7318], ["Pd", "2a", 0, 0, 0], ["O", "4i", 0.4003, 0, 0.7068]], "relaxed_in": "r²SCAN", "starting_structure": "a calculated one from the Alexandria database"}, "ground_state": {"method": "r²SCAN", "program": "dft", "energy_above_hull_meV_per_atom": 49, "magnetic_order": "none"}, "notes_on_the_results": {"notes": ["The crystal is so anisotropic that its polycrystal's shear modulus, and what follows from that, is only a rough guide.", "The remaining notes are on the crystal's structure and ground state.", "Another structure of this formula, a measured one (COD 1509691) in space group Immm, lies 16 meV per atom below the crystal."]}, "run_times": {"this_property": ["r²SCAN relaxation in a fixed cell for the elastic constants, 9 runs (5 atoms, 768 k-points): from 8 s to 26 s (both of those: 4 steps) on 16 vCPUs, summing to 2.3 min."]}}